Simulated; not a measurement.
{"formula": "Ti6Al2O", "space_group": "Fm-3m", "property": "plasma frequency and Fermi velocity", "method": {"name": "r²SCAN", "program": "The DFT code and BoltzTraP2 26.3.1", "known_error": "In our tests on 28 metals, its plasma frequencies missed the measured ones by 13% in the median and were mostly too high, most of all in the magnets Fe and FeSn, at 1.7 and 2.6 times the measured."}, "notes": ["BoltzTraP2 interpolated the bands from 897 irreducible k-points. The sums over the Fermi surface are at 300 K, without spin–orbit coupling. The plasma frequency is Drude's, unscreened. All electrons are taken to have one mean free path λ, which isn't calculated. Correlations that make electrons heavier are left out."], "caution": "Some of these results are doubtful; see the notes after them.", "values": {"plasma_frequency_eV": 0.64, "rms_fermi_velocity_1e5_m_per_s": 1.79, "resistivity_times_mean_free_path_1e-16_ohm_m2": 245}, "structure": {"cell": {"a": 8.142}, "sites": [["Ti", "24e", 0.2594, 0, 0], ["Al", "8c", 0.25, 0.25, 0.25], ["O", "4a", 0, 0, 0]], "relaxed_in": "r²SCAN", "starting_structure": "a calculated one from the Alexandria database"}, "ground_state": {"method": "r²SCAN", "program": "dft", "energy_above_hull_meV_per_atom": 17, "magnetic_order": "none"}, "notes_on_the_results": {"notes": ["On their own k-mesh, these sums have 0.074 states per eV and atom at the Fermi level.", "In this method it has few carriers, whose number rests on a slight overlap of the bands, so these figures are only rough.", "The remaining notes are on the crystal's structure and ground state.", "The crystal lies 17 meV per atom above another structure of this formula, one built by analogy with a form of Ti₆In₂O, in space group P-3m1.", "The ground state's bands, in r²SCAN, touch or overlap only slightly, and that functional can close a real gap."]}, "run_times": {"this_property": ["r²SCAN single point with band energies, 3 runs (9 atoms, 7×7×7 k-mesh): from 10 s (bands at 29 k-points) to 12 s (bands at 145 k-points) on 4 vCPUs (AMD EPYC), summing to 32 s.", "r²SCAN single point with band energies, 6 runs (9 atoms, 7×7×7 k-mesh): from 8 s (bands at 364 k-points) to 18 s (bands at 897 k-points) on 16 vCPUs (AMD EPYC), summing to 71 s.", "BoltzTraP2, band interpolation and Boltzmann transport, 5 runs (9 atoms, 6 bands): from 4 s (29 irreducible k-points) to 14 s (897 irreducible k-points) on 4 vCPUs (AMD EPYC), summing to 33 s.", "Together these used 23 vCPU-minutes."]}}